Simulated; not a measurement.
{"what": "The passage of one Ag atom through monolayer h-BN with a four-atom hole (one B and its three neighbours).", "series": ["Metals through monolayer h-BN with a four-atom hole (one B and its three neighbours) (the metal changes)", "Ag through openings in monolayer h-BN (the opening changes)"], "method": "Plane-wave PAW DFT in our DFT code, with a smooth cutoff about 510 eV, Gaussian smearing of 0.01 eV, a dipole correction and a search for lower electronic states at each minimum and top. Structures, and every value that names no other method, are from r²SCAN+rVV10 on Γ alone, at its own lattice constant. The values of HSE06+rVV10, rev-vdW-DF2, RPBE are single points at those structures, and not their own minima or saddles. HSE06's rVV10 has our DFT code's own fitted damping. RPBE has no dispersion. The periodic cell is neutral, with one guest, and the sheet free-standing, with no substrate, metal film or field. Energies are static, with no zero-point or thermal terms, and with collinear spin and no spin–orbit coupling.", "search": "The learned potential PET-MAD-S 1.6 proposed the structures: it dropped the atom on up to ten spots of each face (or of one, where they're alike) and put it at 16 random places in the sheet, all within 3.1 Å of the defect's middle. The minima and tops given here were then relaxed in r²SCAN+rVV10, with every atom free and the cell fixed, the tops by a climbing elastic band. The atom was also dropped into the widest channel, and straight over the potential's best landing, in r²SCAN+rVV10 itself. The path is the lowest over all those hops, which may be joined through copies by symmetry. Hops that looked far lower than the highest weren't climbed. No path was tried on which the atom stays behind in place of one of the sheet's, so a lower route may exist.", "lab_check": "The barriers are unchecked, as we found no measured one for a metal's passage through a known opening. Against related measurements, mostly on supported sheets or bulk crystals, r²SCAN+rVV10 missed two of our marks. Taking a top under the free atom's energy plus 0.3 eV as passable, it gave 4 of 5 reported outcomes (3 of them inferred with DFT's help), but not the only one that was blocked, Au at bilayer silica. For K on graphene it gave a binding 46% (0.46 eV) stronger, and a height just over 7% lower, than those on graphite, against marks of 25% and 7%. It met our marks on 6 bond lengths in graphene's holes (1.2% off on average; 4 are EXAFS fits of N-doped carbon powders) and on adatoms' sites and magnetism (5 of 6 right, but not Co's site).", "known_errors": "The search can miss a lower path or minimum. A second one, with other random starts and twice the effort, moved 5 of 58 random cases' barriers by over 0.1 eV: one down by 0.4 eV (53%), and four up by 8 to 14%. Another learned potential led DFT to a barrier over 0.1 eV lower in 2 of 27 (by 4 to 5%), and to such a deeper minimum in 1 of 28 (by 7% of its binding). Cells about twice as large moved 10 barriers by 0.05 eV on average (1.5% of their mean, but 45% of the smallest), and their binding energies by up to 7%, though the cases that depend most on the k-mesh weren't among them. In 4 cases VASP, on the same structures, differed by up to 0.02 eV in the barrier (at most 8%) and up to 0.13 eV in the binding energy (29% of that one).", "definitions": "A minimum counts if the guest has pulled none of the sheet's atoms from its place and lies within 3.9 Å of the defect's axis, or else only where no other was found. A landing is the lowest such one that an atom dropped from that side relaxed into, which can lie within the sheet, or at which the proposed paths stopped at over 0.5 Å from the middle on that side, if the way from there has the same top. A barrier is the path's top over that landing, so it leaves out the energy to get away again afterwards. The binding energy is the free atom's and the empty sheet's, less that of the deepest minimum that counts, which needn't lie on the path. A height is over the sheet's middle plane, as that lies about the atom. The solid metal is fcc Ag.", "empty_sheet": {"cell": "B35N33", "unstrained_lattice_constant_A": 2.499, "faces_are_alike": true, "widest_straight_channel_radius_to_the_nuclei_A": 2.35, "buckling_A": 0.0, "cell_moment_muB": {"r²SCAN+rVV10": 0.0, "HSE06+rVV10": 0.0, "rev-vdW-DF2": 0.0, "RPBE": 0.0}, "highest_filled_and_lowest_empty_level_from_the_upper_vacuum_eV": {"r²SCAN+rVV10": [-6.24, -2.05], "HSE06+rVV10": [-6.78, -1.82]}, "about": "This is the lowest form that was found from starts near the plain cut. One whose atoms have hopped to other sites could be lower.", "largest_move_as_the_opening_relaxed_A": 0.27}, "free_atom_moment_muB": {"r²SCAN+rVV10": 1.0, "HSE06+rVV10": 1.0, "rev-vdW-DF2": 1.0, "RPBE": 1.0}, "outcome": "In r²SCAN+rVV10 the opening holds the atom 0.7 eV more tightly than the perfect sheet does, so getting away costs more than passing.", "energies": {"barrier_from_above_eV": {"r²SCAN+rVV10": 0.03, "HSE06+rVV10": 0.03, "rev-vdW-DF2": 0.11, "RPBE": 0.25}, "binding_energy_eV": {"r²SCAN+rVV10": 1.01, "HSE06+rVV10": 0.74, "rev-vdW-DF2": 0.57, "RPBE": -0.29}, "top_over_the_free_atom_eV": {"r²SCAN+rVV10": -0.94, "HSE06+rVV10": -0.66, "rev-vdW-DF2": -0.58, "RPBE": 0.19}, "top_over_the_deepest_minimum_eV": {"r²SCAN+rVV10": 0.07, "HSE06+rVV10": 0.08, "rev-vdW-DF2": -0.01}, "deepest_minimum_over_the_solid_metal_eV": {"r²SCAN+rVV10": 2.16}, "top_over_the_solid_metal_eV": {"r²SCAN+rVV10": 2.22}, "deepest_minimum_over_an_adatom_on_the_perfect_sheet_eV": {"r²SCAN+rVV10": -0.71, "HSE06+rVV10": -0.56, "rev-vdW-DF2": -0.39, "RPBE": 0.07}, "top_over_an_adatom_on_the_perfect_sheet_eV": {"r²SCAN+rVV10": -0.65, "HSE06+rVV10": -0.48, "rev-vdW-DF2": -0.4, "RPBE": -0.03}}, "landing_from_above": {"height_A": 1.39, "nearest_neighbours_A": {"B": [2.35, 2.35]}, "guest_hirshfeld_moment_muB": 0.54, "guest_bader_charge_e": -0.03, "largest_move_of_a_sheet_atom_A": 0.1, "cell_moment_muB": {"r²SCAN+rVV10": 1.0, "HSE06+rVV10": 1.0, "rev-vdW-DF2": 1.0, "RPBE": 1.0}, "highest_filled_and_lowest_empty_level_from_the_upper_vacuum_eV": {"r²SCAN+rVV10": [-3.61, -2.66], "HSE06+rVV10": [-3.64, -2.46]}}, "deepest_minimum": {"height_A": -0.01, "nearest_neighbours_A": {"B": [2.21, 2.22, 2.42, 2.49]}, "guest_hirshfeld_moment_muB": 0.14, "guest_bader_charge_e": 0.08, "largest_move_of_a_sheet_atom_A": 0.23, "cell_moment_muB": {"r²SCAN+rVV10": 1.0, "HSE06+rVV10": 1.0, "rev-vdW-DF2": 1.0, "RPBE": 1.0}, "highest_filled_and_lowest_empty_level_from_the_upper_vacuum_eV": {"r²SCAN+rVV10": [-2.75, -2.25], "HSE06+rVV10": [-2.91, -2.06]}}, "top_of_the_path": {"height_A": 0.72, "nearest_neighbours_A": {"B": [2.32, 2.35, 2.48]}, "guest_hirshfeld_moment_muB": 0.36, "guest_bader_charge_e": -0.01, "largest_move_of_a_sheet_atom_A": 0.17, "cell_moment_muB": {"r²SCAN+rVV10": 1.0, "HSE06+rVV10": 1.0, "rev-vdW-DF2": 1.0, "RPBE": 1.0}, "highest_filled_and_lowest_empty_level_from_the_upper_vacuum_eV": {"r²SCAN+rVV10": [-3.04, -2.51], "HSE06+rVV10": [-3.08, -2.32]}, "energy_of_bending_the_sheet_alone_eV": 0.46}, "path": {"about": "From above to below, in r²SCAN+rVV10. Energies count from the landing from above, and the images' include the smearing's entropy.", "steps": [{"minimum_eV": 0.0, "height_A": 1.39, "nearest_neighbours_A": {"B": [2.35, 2.35]}}, {"hop": "climbed", "top_eV": 0.03, "images_height_A": [1.39, 1.09, 0.72, 0.33, -0.01], "images_eV": [0.0, 0.01, 0.03, -0.02, -0.04], "images_cell_moment_muB": [1.0, 1.0, 1.0, 1.0, 1.0]}, {"minimum_eV": -0.04, "height_A": -0.01, "nearest_neighbours_A": {"B": [2.21, 2.22, 2.42, 2.49]}}, {"hop": "a copy of another by symmetry", "top_eV": 0.03, "images_height_A": [0.01, -0.33, -0.72, -1.09, -1.39], "images_eV": [-0.04, -0.02, 0.03, 0.01, 0.0], "images_cell_moment_muB": [1.0, 1.0, 1.0, 1.0, 1.0]}, {"minimum_eV": 0.0, "height_A": -1.39, "nearest_neighbours_A": {"B": [2.35, 2.35]}}], "crosses_this_far_from_the_axis_A": 0.3}, "structures": {"about": "Cartesian positions in Å, from r²SCAN+rVV10, of the guest and of 24 of the sheet's atoms about its way.", "cell": [[14.996, 0.0, 0.0], [-7.498, 12.987, 0.0], [0.0, 0.0, 14.0]], "empty": ["B -1.00 2.13 0.00", "B -2.47 4.30 0.00", "N -1.22 3.57 0.00", "B 1.34 -1.93 0.00", "N 2.48 -2.84 0.00", "B 2.34 -0.19 0.00", "N 3.70 -0.73 0.00", "B 1.00 2.13 0.00", "N 2.26 1.31 0.00", "B 0.00 4.34 0.00", "N 1.22 3.57 0.00", "B 3.76 -2.17 0.00", "B 3.61 2.09 0.00", "B -4.96 -0.01 0.00", "N -3.70 -0.73 0.00", "B -2.49 -4.29 0.00", "B -3.76 -2.17 0.00", "N -2.48 -2.84 0.00", "B -2.34 -0.19 0.00", "B -3.61 2.09 0.00", "N -2.26 1.31 0.00", "B 0.00 -4.17 0.00", "B -1.34 -1.93 0.00", "N 0.00 -2.61 0.00"], "landing_from_above": ["Ag -0.45 -0.26 1.39", "B -1.04 2.15 -0.03", "B -2.48 4.31 -0.04", "N -1.22 3.59 -0.02", "B 1.34 -1.97 -0.03", "N 2.50 -2.85 -0.02", "B 2.35 -0.19 0.00", "N 3.70 -0.73 0.02", "B 1.01 2.13 0.00", "N 2.27 1.31 -0.01", "B 0.00 4.34 0.01", "N 1.21 3.57 0.02", "B 3.76 -2.17 0.01", "B 3.61 2.09 -0.01", "B -4.96 0.00 0.04", "N -3.70 -0.72 0.08", "B -2.48 -4.29 0.03", "B -3.74 -2.16 0.09", "N -2.48 -2.84 0.08", "B -2.37 -0.13 0.05", "B -3.64 2.11 -0.06", "N -2.31 1.36 -0.07", "B 0.01 -4.21 -0.06", "B -1.30 -1.99 0.05", "N 0.02 -2.68 -0.07"], "deepest_minimum": ["Ag -0.23 -0.13 -0.01", "B -1.04 2.16 0.00", "B -2.47 4.32 0.00", "N -1.22 3.61 0.00", "B 1.31 -2.08 0.00", "N 2.50 -2.87 0.00", "B 2.40 -0.11 0.00", "N 3.70 -0.74 0.00", "B 0.98 2.12 0.00", "N 2.32 1.34 0.00", "B 0.00 4.36 0.00", "N 1.20 3.58 0.00", "B 3.76 -2.17 0.00", "B 3.62 2.10 0.00", "B -4.97 0.02 0.00", "N -3.70 -0.70 0.00", "B -2.48 -4.31 0.00", "B -3.72 -2.15 0.00", "N -2.45 -2.85 0.00", "B -2.45 0.02 0.00", "B -3.69 2.16 0.00", "N -2.40 1.44 0.00", "B 0.02 -4.31 0.00", "B -1.22 -2.10 0.00", "N 0.05 -2.82 0.00"], "top_of_the_path": ["Ag -0.18 -0.05 0.71", "B -1.08 2.14 -0.02", "B -2.48 4.31 -0.01", "N -1.23 3.59 0.02", "B 1.33 -2.01 -0.02", "N 2.50 -2.86 0.00", "B 2.38 -0.15 -0.01", "N 3.71 -0.73 0.01", "B 1.04 2.12 0.01", "N 2.32 1.33 -0.06", "B 0.00 4.34 0.06", "N 1.21 3.57 0.05", "B 3.76 -2.17 0.02", "B 3.64 2.10 -0.05", "B -4.97 0.00 0.00", "N -3.70 -0.72 0.05", "B -2.48 -4.30 0.03", "B -3.74 -2.16 0.08", "N -2.47 -2.84 0.07", "B -2.40 -0.08 0.01", "B -3.67 2.13 -0.08", "N -2.37 1.39 -0.10", "B 0.01 -4.24 -0.05", "B -1.27 -2.02 0.03", "N 0.03 -2.73 -0.07"]}, "run_times": ["relaxation with r²SCAN+rVV10 in our DFT code (2 atoms): 4 s on 8 vCPUs (AMD EPYC).", "starting structures, relaxed by the learned potential PET-MAD-S 1.6 (68 atoms): 52 s on 4 vCPUs (AMD EPYC).", "r²SCAN+rVV10 relaxations in our DFT code, with searches for lower electronic states, 24 runs (68 to 69 atoms): 28 to 267 s each on 16 vCPUs (AMD EPYC, Intel Xeon).", "a search for resting places and paths, by the learned potential PET-MAD-S 1.6 (69 atoms): 148 s on 8 vCPUs (AMD EPYC).", "r²SCAN+rVV10 climbing elastic band in our DFT code, with a search for lower electronic states at its top (69 atoms): 540 s on 16 vCPUs (AMD EPYC).", "single points in our DFT code, with searches for lower electronic states, by r²SCAN+rVV10, rev-vdW-DF2, RPBE, 5 runs (1 to 69 atoms): 39 to 196 s each on 16 vCPUs (AMD EPYC).", "HSE06+rVV10 single point in our DFT code, started from r²SCAN+rVV10's, with searches for lower electronic states, 5 runs (1 to 69 atoms): 16 to 33 s each on one H200.", "single points in our DFT code, with searches for lower electronic states, by r²SCAN+rVV10 (68 atoms): 29 s on 16 vCPUs (AMD EPYC).", "r²SCAN+rVV10 relaxation of the solid metal in our DFT code (1 atoms): 7 s on 8 vCPUs (AMD EPYC)."]}